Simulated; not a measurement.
{"formula": "HfMo2", "space_group": "Fd-3m", "property": "relaxed structure and ground state", "method": {"name": "HSEsol", "program": "dft", "in_general": "The crystal is relaxed with density functional theory in a plane-wave PAW code, using HSEsol, a hybrid of PBEsol with a quarter of exact exchange at short range, with spin. DFT starts from a learned potential's guess (PET-MAD or PET-OMat) where that lies near the starting structure, and from the starting structure too where the guess goes far. A few collinear magnetic orders are tried wherever a moment survives, and the relaxation keeps the starting symmetry unless such an order lowers it. All this is at 0 K, for perfectly ordered crystals, without zero-point energy, spin–orbit coupling, a Hubbard U or long-range dispersion forces. Here r²SCAN relaxes each crystal first and searches its magnetic orders. HSEsol then relaxes it again on a coarser k-mesh, and its energy is corrected to the usual mesh by the change that r²SCAN shows between the two. In HSE06, where we tested it, that leaves an error of about 2 meV per atom in an insulator, and up to 20 in a metal. Where both functionals give a crystal no moments and a gap of over 0.15 eV, and r²SCAN shows that the coarser mesh displaces its structure, that is corrected in the same way.", "caveats": ["HSEsol keeps HSE06's screening length, which HSE06's authors chose partly by its agreement with 13 solids' measured band gaps."]}, "notes": ["HSEsol began from r²SCAN's result, and ran on a coarser k-mesh. Its energy is corrected to the usual mesh by the change that r²SCAN shows between the two, which in a metal leaves it uncertain by 5 to 20 meV per atom."], "structure": {"origin_choice": 2, "cell": {"a": 7.476}, "sites": [["Hf", "8a", 0.125, 0.125, 0.125], ["Mo", "16d", 0.5, 0.5, 0.5]], "relaxed_in": "HSEsol", "starting_structure": "a measured one from the Crystallography Open Database", "before_relaxation": {"space_group": "Fd-3m", "origin_choice": 2, "cell": {"a": 7.545}, "sites": [["Hf", "8a", 0.125, 0.125, 0.125], ["Mo", "16d", 0.5, 0.5, 0.5]]}}, "values": {"volume_Å3_per_atom": 17.41, "density_g_per_cm3": 11.77, "formation_energy_eV_per_atom": -0.149, "band_gap_eV": 0.0, "magnetic_order": "none"}, "measured": ["Measured at an unlisted temperature: a = 7.545 Å (Rapp, Journal of the Less-Common Metals 21, 27, 1970; COD 1522747). The relaxed volume is 2.7% smaller."], "notes_on_the_results": {"notes": ["Relaxed HfMo₂: space group Fd-3m, 6 atoms in the primitive cell, 17.41 Å³ per atom, 11.77 g/cm³", "Neighbours: Hf has 12 Mo at 3.10 Å and 4 Hf at 3.24 Å. Mo has 6 Mo at 2.64 Å and 6 Hf at 3.10 Å [icosahedron].", "Formation energy: −0.149 eV per atom, from hcp Hf (space group P6_3/mmc) and bcc Mo (space group Im-3m).", "Magnetism: no moments. No lower state with moments came from a search in r²SCAN, or from a start with high spins in HSEsol.", "r²SCAN had relaxed the crystal to 17.94 Å³ per atom.", "Band gap (HSEsol): none, so it is a metal."]}, "run_times": {"this_calculation": ["r²SCAN single point, 7 runs (6 atoms): from 4 s (7×7×7 k-mesh, light settings) to 11 s (1,024 k-points) on 4 vCPUs, summing to 44 s.", "r²SCAN relaxation (6 atoms, 7×7×7 k-mesh, 4 steps): 9 s on 4 vCPUs (Intel Xeon Platinum 8488C).", "HSEsol single point, 3 runs (6 atoms, 5×5×5 k-mesh): from 20 s to 33 s (spin-polarised) on 16 vCPUs (Intel Xeon), summing to 85 s.", "HSEsol relaxation (6 atoms, 5×5×5 k-mesh, 5 steps): 57 s on 16 vCPUs (AMD EPYC).", "Together these used 41 vCPU-minutes."]}}